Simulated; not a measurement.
{"formula": "LiSi2As3", "space_group": "Cc", "property": "band gap", "method": {"name": "HSE06, without phonons or spin–orbit coupling, but for the values that name the coupling", "program": "dft", "known_error": "In our tests on 150 semiconductors to which it gave 1 to 4 eV, HSE06 missed the measured gap by 0.3 eV on average, and was up to about 1 eV too narrow in ionic ones."}, "notes": ["HSE06's band edges were sought on its k-mesh, at points where the ground state's bands lie at or near their edges, and where its own levels pointed to a narrower gap. So a place that symmetry doesn't fix is usually taken from those bands, and is only rough.", "Coordinates of k are in the reciprocal axes of the conventional cell."], "values": {"band_gap_eV": 1.23, "gap_type": "indirect", "valence_top_at": "Γ", "conduction_bottom_at": "near k = (0.33, 1, −0.33)", "least_direct_gap_eV": 1.45, "least_direct_gap_at": "zone-boundary point k = (0, 1, 0)", "band_gap_with_spin_orbit_eV": 1.19}, "structure": {"cell": {"a": 6.758, "b": 11.993, "c": 6.653, "beta": 107.92}, "sites": [["Li", "4a", 0, 0.0748, 0], ["Si", "4a", 0.0032, 0.2572, 0.5114], ["Si", "4a", 0.4757, 0.0862, 0.5086], ["As", "4a", 0.113, 0.4244, 0.3856], ["As", "4a", 0.12, 0.1009, 0.3817], ["As", "4a", 0.1243, 0.2542, 0.8923]], "relaxed_in": "r²SCAN", "starting_structure": "a calculated one from the Alexandria database"}, "ground_state": {"method": "r²SCAN", "program": "dft", "energy_above_hull_meV_per_atom": 32, "band_gap_eV": 0.9, "magnetic_order": "none"}, "notes_on_the_results": {"notes": ["The gap with spin–orbit coupling is HSE06's, less the 0.04 eV that the coupling takes from the gap in r²SCAN on this structure."]}, "run_times": {"this_property": ["HSE06 single point with band energies (12 atoms, 4×4×4 k-mesh, bands at 1 k-point): 22 s on 16 vCPUs (Intel Xeon).", "r²SCAN+SOC single point with band energies (12 atoms, 4×4×4 k-mesh, with a search for the band edges over many further k-points): 56 s on 16 vCPUs (Intel Xeon).", "Together these used 21 vCPU-minutes.", "Of these, the runs added for a study of the band edges with spin–orbit coupling (methods run: r²SCAN+SOC) used 15 vCPU-minutes.", "A calculation may also rest on runs that weren't added for it."]}}